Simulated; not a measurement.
{"formula": "C16H14INS", "space_group": "P-1", "property": "electric field gradients and quadrupole couplings", "method": {"name": "r²SCAN+rVV10", "program": "dft", "known_error": "In our tests on 74 crystals, 83 quadrupole couplings of various elements lay typically 10% from the measured ones, and within 25% four times in five, though small ones can be far off."}, "notes": ["The gradients are for atoms at rest. Vzz is the tensor's principal value of largest size. A coupling is the size of eQVzz/h, for the isotope's tabulated quadrupole moment Q (Stone, IAEA, INDC(NDS)-0833, 2021). A site's number counts its element's sites in the structure's order.", "Spin–orbit coupling is left out, which can move the gradients at and beside I. In our tests it moved some heavy elements' by next to nothing, and Bi's in Bi₂Se₃ by over half.", "Our tests had no ²H, and no ¹⁴N in a molecule. Where water or a CH₃, NH₃ or NH₄ group turns, a measured coupling is an average, and can be far smaller.", "The remaining notes are on the crystal's structure and ground state.", "With spin–orbit coupling a gap in r²SCAN+rVV10 is usually too narrow, so it needn't be nearer the real one than the gap without."], "caution": "Some of these results are doubtful; see the notes after them.", "values": {"sites": {"C1": {"Vzz_1e21_V_per_m2": 4.23, "asymmetry": 0.18}, "C2": {"Vzz_1e21_V_per_m2": -2.97, "asymmetry": 0.07}, "C3": {"Vzz_1e21_V_per_m2": 2.55, "asymmetry": 0.36}, "C4": {"Vzz_1e21_V_per_m2": 2.61, "asymmetry": 0.54}, "C5": {"Vzz_1e21_V_per_m2": 2.36, "asymmetry": 0.47}, "C6": {"Vzz_1e21_V_per_m2": 4.04, "asymmetry": 0.16}, "C7": {"Vzz_1e21_V_per_m2": -3.19, "asymmetry": 0.71}, "C8": {"Vzz_1e21_V_per_m2": -2.49, "asymmetry": 0.22}, "C9": {"Vzz_1e21_V_per_m2": 3.2, "asymmetry": 0.28}, "C10": {"Vzz_1e21_V_per_m2": 2.25, "asymmetry": 0.2}, "C11": {"Vzz_1e21_V_per_m2": 3.4, "asymmetry": 0.02}, "C12": {"Vzz_1e21_V_per_m2": 3.2, "asymmetry": 0.1}, "C13": {"Vzz_1e21_V_per_m2": 1.74, "asymmetry": 0.82}, "C14": {"Vzz_1e21_V_per_m2": 2.8, "asymmetry": 0.21}, "C15": {"Vzz_1e21_V_per_m2": 3.91, "asymmetry": 0.29}, "C16": {"Vzz_1e21_V_per_m2": -2.24, "asymmetry": 0.37}, "H1": {"Vzz_1e21_V_per_m2": 2.63, "asymmetry": 0.09, "isotope": "2H", "quadrupole_coupling_size_MHz": 0.182, "highest_NQR_line_MHz": 0.14}, "H2": {"Vzz_1e21_V_per_m2": 2.65, "asymmetry": 0.04, "isotope": "2H", "quadrupole_coupling_size_MHz": 0.183, "highest_NQR_line_MHz": 0.14}, "H3": {"Vzz_1e21_V_per_m2": 2.94, "asymmetry": 0.1, "isotope": "2H", "quadrupole_coupling_size_MHz": 0.203, "highest_NQR_line_MHz": 0.157}, "H4": {"Vzz_1e21_V_per_m2": 2.96, "asymmetry": 0.08, "isotope": "2H", "quadrupole_coupling_size_MHz": 0.205, "highest_NQR_line_MHz": 0.158}, "H5": {"Vzz_1e21_V_per_m2": 2.74, "asymmetry": 0.08, "isotope": "2H", "quadrupole_coupling_size_MHz": 0.189, "highest_NQR_line_MHz": 0.146}, "H6": {"Vzz_1e21_V_per_m2": 2.91, "asymmetry": 0.07, "isotope": "2H", "quadrupole_coupling_size_MHz": 0.201, "highest_NQR_line_MHz": 0.154}, "H7": {"Vzz_1e21_V_per_m2": 2.78, "asymmetry": 0.08, "isotope": "2H", "quadrupole_coupling_size_MHz": 0.192, "highest_NQR_line_MHz": 0.148}, "H8": {"Vzz_1e21_V_per_m2": 2.65, "asymmetry": 0.08, "isotope": "2H", "quadrupole_coupling_size_MHz": 0.183, "highest_NQR_line_MHz": 0.141}, "H9": {"Vzz_1e21_V_per_m2": 2.73, "asymmetry": 0.07, "isotope": "2H", "quadrupole_coupling_size_MHz": 0.189, "highest_NQR_line_MHz": 0.145}, "H10": {"Vzz_1e21_V_per_m2": 2.82, "asymmetry": 0.04, "isotope": "2H", "quadrupole_coupling_size_MHz": 0.195, "highest_NQR_line_MHz": 0.148}, "H11": {"Vzz_1e21_V_per_m2": 2.62, "asymmetry": 0.07, "isotope": "2H", "quadrupole_coupling_size_MHz": 0.181, "highest_NQR_line_MHz": 0.139}, "H12": {"Vzz_1e21_V_per_m2": 2.83, "asymmetry": 0.13, "isotope": "2H", "quadrupole_coupling_size_MHz": 0.196, "highest_NQR_line_MHz": 0.153}, "H13": {"Vzz_1e21_V_per_m2": 2.85, "asymmetry": 0.05, "isotope": "2H", "quadrupole_coupling_size_MHz": 0.197, "highest_NQR_line_MHz": 0.15}, "H14": {"Vzz_1e21_V_per_m2": 2.82, "asymmetry": 0.05, "isotope": "2H", "quadrupole_coupling_size_MHz": 0.195, "highest_NQR_line_MHz": 0.149}, "N": {"Vzz_1e21_V_per_m2": -5.05, "asymmetry": 0.04, "isotope": "14N", "quadrupole_coupling_size_MHz": 2.5, "highest_NQR_line_MHz": 1.9}, "S": {"Vzz_1e21_V_per_m2": 15.9, "asymmetry": 0.49, "isotope": "33S", "quadrupole_coupling_size_MHz": 26.7, "highest_NQR_line_MHz": 13.9}, "I": {"Vzz_1e21_V_per_m2": 2.93, "asymmetry": 0.66, "Vzz_axis": "at 85° to the line to its nearest atom, an H", "isotope": "127I", "quadrupole_coupling_size_MHz": 48.7, "highest_NQR_line_MHz": 13.6}}}, "structure": {"cell": {"a": 7.824, "b": 9.612, "c": 10.541, "alpha": 98.67, "beta": 93.64, "gamma": 112.59}, "sites": [["C", "2i", 0.0306, 0.26, 0.1724], ["C", "2i", 0.0496, 0.059, 0.2816], ["C", "2i", 0.1084, 0.2172, 0.277], ["C", "2i", 0.1067, 0.8487, 0.9172], ["C", "2i", 0.1293, 0.0158, 0.3838], ["C", "2i", 0.1365, 0.2124, 0.8151], ["C", "2i", 0.1717, 0.0061, 0.9097], ["C", "2i", 0.2055, 0.5643, 0.6677], ["C", "2i", 0.2413, 0.3279, 0.376], ["C", "2i", 0.2461, 0.6904, 0.6097], ["C", "2i", 0.2601, 0.1272, 0.4789], ["C", "2i", 0.3158, 0.2837, 0.4764], ["C", "2i", 0.3244, 0.1206, -0.0018], ["C", "2i", 0.3874, 0.8221, 0.6851], ["C", "2i", 0.397, 0.0933, 0.1079], ["C", "2i", 0.4557, 0.7958, 0.7999], ["H", "2i", 0.0152, 0.2285, 0.7753], ["H", "2i", 0.0799, 0.3809, 0.167], ["H", "2i", 0.0891, 0.8968, 0.3907], ["H", "2i", 0.1007, 0.4497, 0.6332], ["H", "2i", 0.1723, 0.8151, 0.994], ["H", "2i", 0.1796, 0.6869, 0.5154], ["H", "2i", 0.1748, 0.2752, 0.9143], ["H", "2i", 0.2544, 0.2561, 0.7609], ["H", "2i", 0.2814, 0.4478, 0.3695], ["H", "2i", 0.3222, 0.0938, 0.5576], ["H", "2i", 0.342, 0.9802, 0.1336], ["H", "2i", 0.3876, 0.2339, 0.9753], ["H", "2i", 0.4187, 0.3675, 0.5533], ["H", "2i", 0.4439, 0.9346, 0.6593], ["N", "2i", 0.0859, 0.0486, 0.8152], ["S", "2i", 0.3403, 0.6051, 0.8129], ["I", "2i", 0.3219, 0.71, 0.2308]], "relaxed_in": "r²SCAN+rVV10", "starting_structure": "a measured one from the Crystallography Open Database"}, "ground_state": {"method": "r²SCAN+rVV10", "program": "dft", "energy_above_hull_meV_per_atom": 187, "magnetic_order": "none"}, "notes_on_the_results": {"notes": ["By Löwdin's projections, I's p orbital along the axis of Vzz holds 1.91 electrons, and the two across it 1.91 each on average. These counts move charge from anions to cations, so they compare only between sites with like neighbours, and to about 0.03 electron. In our tests an imbalance of under 0.2 electron followed the gradient poorly.", "Where the asymmetry is near 1, Vzz's sign and axis say little.", "The remaining notes are on the crystal's structure and ground state.", "In our tests on crystals of molecules, so narrow a gap in r²SCAN+rVV10 was typically 25 to 40% narrower than HSE06's, which may itself be too narrow."]}, "run_times": {"this_property": ["r²SCAN+rVV10 single point with electric field gradients (66 atoms, 60 k-points): 17 s on 16 vCPUs (AMD EPYC).", "r²SCAN+rVV10 single point (66 atoms, 60 k-points): 83 s on 16 vCPUs (Intel Xeon).", "Together these used 27 vCPU-minutes."]}}